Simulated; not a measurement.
{"guest": "Pt", "face": "tetragonal MoSi₂(112)", "about": "Pt in place of Si, from the face inwards. That bears on whether it gathers at the face of a growing film of MoSi2, or is buried in it. The face was cut from the crystal with a = 3.22, c = 7.87 Å, with Si outermost. Its outer atoms shift off their symmetric places, in patterns that lie within 0.02 eV a cell of one another.", "method": "Plane-wave PAW DFT in VASP 6.6.1, with its usual datasets at 450 eV. rev-vdW-DF2 made the structures, from the proposals of the learned potential PET-MAD. RPBE, BEEF-vdW and r²SCAN+rVV10 are single points on those, with all lengths scaled to each one's own lattice. The face is an ideal one, in a small cell with no other defect, and energies are electronic unless they say otherwise. The slab is Mo20Si48, 10.3 Å thick with its lowest 20 atoms held, in a cell of 0.83 nm² by 24 Å. Its k-mesh is 3×2 shifted for structures and 4×4 shifted for energies, which are extrapolated from a Gaussian smearing of 0.2 eV, and have a dipole correction. The slab's runs have no spin, and each state was tested for a magnet from one start in rev-vdW-DF2. As the clean slab relaxed, an atom moved by 0.34 Å from the ideal cut. Against rev-vdW-DF2's, lengths are +0.5% in RPBE, +0.0% in BEEF-vdW, -0.5% in r²SCAN+rVV10. The guest is counted from solid Pt, and the atom that it replaces from solid Si, which needn't be in equilibrium with this compound.", "search": "One Si atom was replaced in each of 4 of its planes. At each site, PET-MAD relaxed 32 starts up to 1.5 Å off the site, and DFT the lowest one or two that stayed within 2.4 Å of it and left the other atoms on theirs. Any structure in which whole planes of the film had slid was set aside, even if lower, since these values are for the unfaulted film. The guest may be lower between the atoms, on top of the face, or where a neighbour has filled the site, none of which is sought here, and nor is any barrier.", "known_errors": ["Our check against measurements, mostly quoted ones, had only lone atoms in pure metals, with no halogen and only two on a lattice site. It added the interstitials' zero-point energies. For the deepest H's energy against the enthalpy of solution in the bulk, in 14 cases (H), rev-vdW-DF2 was off by a mean 0.11 eV (24% of their mean size), and by 21% in the changes between them, which met our mark. The first figure is 42% in RPBE, 52% in BEEF-vdW and 23% in r²SCAN+rVV10. For the face's state against the deepest, beside the enthalpy of segregation, in 15 cases (C, S, Si and H), rev-vdW-DF2 was off by a mean 0.29 eV (23% of their mean size), and by 56% in the changes between them, which missed our mark. The first figure is 25% in RPBE, 25% in BEEF-vdW and 30% in r²SCAN+rVV10. Those on a lattice site were off by 0.70 eV (50%) and 0.75 eV (79%), against measurements that we had marked beforehand as weak.", "In random samples, the differences between a case's states and tops moved by a mean 0.01 eV (1% of their mean size) and at most 0.10 eV, in 174 cases, with two more k-points each way in rev-vdW-DF2. Lone atoms' formation energies then moved by a mean 0.01 eV (1% of their mean size) and at most 0.14 eV, in 171 cases. The Bader charges' grid wasn't tested.", "Our DFT code, a second code with its own datasets, differed on the energies between states and tops by a mean 0.02 eV (1% of their mean size) and at most 0.14 eV, in 122 cases, and in r²SCAN+rVV10 by a mean 0.02 eV (1% of their mean size) and at most 0.15 eV, in 122 cases. It didn't repeat the formation energies.", "On lattice sites, a larger slab moved those differences in rev-vdW-DF2 by a mean 0.11 eV (13% of their mean size) and at most 0.53 eV, in 18 cases, and the formation energies by a mean 0.09 eV (5% of their mean size) and at most 0.59 eV, in 20 cases.", "Between the atoms, a larger slab moved those differences in rev-vdW-DF2 by a mean 0.08 eV (4% of their mean size) and at most 0.37 eV, in 9 cases, and the formation energies by a mean 0.05 eV (4% of their mean size) and at most 0.20 eV, in 9 cases.", "With three times the starts, on the same potential, 1 of 119 states and 1 of 15 tops were new or over 0.05 eV lower."], "sites": [{"site_under_the_outermost_atoms_Å": 0.0, "the_guest_lies": "in the site", "formation_energy_eV": {"rev-vdW-DF2": 0.51, "RPBE": 0.29, "BEEF-vdW": 0.34, "r²SCAN+rVV10": 0.52, "range": "0.23 eV, 55% of their mean size", "signs": "agree"}, "energy_over_that_at_4.4_Å_eV": {"rev-vdW-DF2": -1.61, "RPBE": -1.82, "BEEF-vdW": -1.92, "r²SCAN+rVV10": -1.84, "range": "0.31 eV, 17% of their mean size", "signs": "agree"}, "in_rev-vdW-DF2": {"move_off_the_site_Å": 0.49, "height_over_the_clean_face's_outermost_atoms_Å": 0.06, "nearest_neighbours_Å": {"Si": [2.32, 2.51, 2.56], "Mo": [2.69, 2.79]}, "bader_charge_e": -1.01, "largest_move_of_a_film_atom_Å": 0.34, "it_and_its_neighbours_Å": "Pt 0.00 0.00 0.06; Si -1.65 1.57 -0.35; Si -1.57 -1.03 -1.61; Si 0.68 0.09 -2.40; Mo 0.71 -2.27 -1.20; Mo 0.68 2.41 -1.15"}}, {"site_under_the_outermost_atoms_Å": 0.5, "the_guest_lies": "in the site", "formation_energy_eV": {"rev-vdW-DF2": -0.24, "RPBE": -0.4, "BEEF-vdW": -0.31, "r²SCAN+rVV10": -0.21, "range": "0.19 eV, 66% of their mean size", "signs": "agree"}, "energy_over_that_at_4.4_Å_eV": {"rev-vdW-DF2": -2.36, "RPBE": -2.51, "BEEF-vdW": -2.56, "r²SCAN+rVV10": -2.58, "range": "0.22 eV, 9% of their mean size", "signs": "agree"}, "in_rev-vdW-DF2": {"move_off_the_site_Å": 0.41, "height_over_the_clean_face's_outermost_atoms_Å": -0.07, "nearest_neighbours_Å": {"Si": [2.36, 2.36, 2.53, 2.85], "Mo": [2.79, 2.8]}, "bader_charge_e": -1.11, "largest_move_of_a_film_atom_Å": 0.51, "it_and_its_neighbours_Å": "Pt 0.00 0.00 -0.07; Si 1.97 -1.30 -0.03; Si -1.97 -1.30 -0.02; Si 0.00 2.10 -1.50; Mo -2.35 1.01 -1.19; Mo 2.36 1.01 -1.19; Si 0.00 -2.36 -1.67"}}, {"site_under_the_outermost_atoms_Å": 2.5, "the_guest_lies": "in the site", "formation_energy_eV": {"rev-vdW-DF2": 1.58, "RPBE": 1.57, "BEEF-vdW": 1.7, "r²SCAN+rVV10": 1.77, "range": "0.20 eV, 12% of their mean size", "signs": "agree"}, "energy_over_that_at_4.4_Å_eV": {"rev-vdW-DF2": -0.54, "RPBE": -0.54, "BEEF-vdW": -0.56, "r²SCAN+rVV10": -0.6, "range": "0.06 eV, 11% of their mean size", "signs": "agree"}, "in_rev-vdW-DF2": {"move_off_the_site_Å": 0.3, "height_over_the_clean_face's_outermost_atoms_Å": -2.24, "nearest_neighbours_Å": {"Si": [2.44, 2.51, 2.51, 2.58, 2.81], "Mo": [2.64, 2.69, 2.78, 2.78, 2.83]}, "bader_charge_e": -1.18, "largest_move_of_a_film_atom_Å": 0.36, "it_and_its_neighbours_Å": "Pt 0.00 0.00 -2.24; Si -0.55 0.05 0.14; Si 2.22 -1.00 -1.65; Si -0.01 -2.08 -3.64; Si -2.30 -0.99 -1.60; Mo -0.03 -2.31 -0.96; Mo -0.02 2.46 -1.15; Mo -2.29 1.34 -3.06; Mo 2.28 1.35 -3.08; Si 0.00 2.40 -3.69; Mo -0.01 0.19 -5.06"}}, {"site_under_the_outermost_atoms_Å": 4.4, "the_guest_lies": "in the site", "formation_energy_eV": {"rev-vdW-DF2": 2.12, "RPBE": 2.11, "BEEF-vdW": 2.26, "r²SCAN+rVV10": 2.36, "range": "0.25 eV, 11% of their mean size", "signs": "agree"}, "in_rev-vdW-DF2": {"move_off_the_site_Å": 0.19, "height_over_the_clean_face's_outermost_atoms_Å": -4.21, "nearest_neighbours_Å": {"Si": [2.51, 2.52, 2.56, 2.57, 2.71], "Mo": [2.67, 2.71, 2.77, 2.78, 2.83]}, "bader_charge_e": -1.15, "largest_move_of_a_film_atom_Å": 0.22, "it_and_its_neighbours_Å": "Pt 0.00 0.00 -4.21; Si 2.21 -1.06 -3.69; Si -2.23 -1.06 -3.69; Si -0.01 -2.13 -5.62; Si -0.04 0.03 -1.64; Mo -0.02 -2.35 -2.95; Mo -0.01 2.45 -3.05; Si -0.01 2.30 -5.64; Mo 2.32 1.26 -5.06; Mo -2.34 1.26 -5.06; Mo -0.01 0.12 -7.04"}}], "run_times": ["rev-vdW-DF2 single points on a crystal at several volumes in VASP, 3 runs (1 to 3 atoms): 353 to 444 s each on 16 vCPUs (AMD EPYC, Intel Xeon).", "RPBE single points on a crystal at several volumes in VASP, 3 runs (1 to 3 atoms): 21 to 72 s each on 16 vCPUs (AMD EPYC).", "BEEF-vdW single points on a crystal at several volumes in VASP, 3 runs (1 to 3 atoms): 395 to 467 s each on 16 vCPUs (AMD EPYC).", "r²SCAN+rVV10 single points on a crystal at several volumes in VASP, 3 runs (1 to 3 atoms): 132 to 568 s each on 16 vCPUs (AMD EPYC).", "a search with the learned potential PET-MAD, 5 runs (68 atoms): 44 to 81 s each on 16 vCPUs (AMD EPYC, Intel Xeon).", "rev-vdW-DF2 relaxation of a slab in VASP, with the learned potential PET-MAD choosing the steps, 9 runs (68 atoms): 503 to 933 s each on 16 vCPUs (AMD EPYC, Intel Xeon).", "rev-vdW-DF2 single point on a slab in VASP, with Bader's charges by critic2, 7 runs (68 atoms): 429 to 851 s each on 16 vCPUs (AMD EPYC, Intel Xeon).", "RPBE, BEEF-vdW and r²SCAN+rVV10 single points on a slab in VASP, 5 runs (68 atoms): 1,935 to 2,704 s each on 16 vCPUs (AMD EPYC, Intel Xeon).", "rev-vdW-DF2 test for spin in VASP, 5 runs (68 atoms): 791 to 1,335 s each on 16 vCPUs (AMD EPYC, Intel Xeon)."]}